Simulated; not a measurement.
{"formula": "Ti7Sn3O20", "space_group": "Cmmm", "property": "Bader charges", "method": {"name": "r²SCAN, with Bader's analysis of the density", "program": "our DFT code", "known_error": "In our tests on over 100 crystals, our DFT code's and VASP's mean charges of an element differed by 0.01 e in the median, and by about 0.3 e at most, in perchlorates, where our DFT code's match a calculation with all the electrons."}, "notes": ["Sites are numbered by element in the order of the structure's list, and are given only where an element's atoms differ by 0.05 e or more.", "A Bader charge is not an oxidation state: in a salt it's usually smaller, and in an alloy it also counts how the atoms share the space.", "Our own script averages the atoms' charges, and gives any maximum of the density on a bond between two like atoms of a non-metal or metalloid to those atoms.", "The values leave out spin–orbit coupling.", "The remaining notes are on the crystal's structure and ground state.", "The gap in r²SCAN is typically 20 to 30% too narrow, by our tests."], "values": {"mean_charges_e": {"Ti": 2.39, "Sn": 2.62, "O": -1.23}, "charges_of_unlike_sites_e": {"O1": -1.19, "O2": -1.23, "O3": -1.23, "O4": -1.24, "O5": -1.24, "O6": -1.23}, "mean_basin_volumes_Å3": {"Ti": 6.9, "Sn": 9.7, "O": 12.5}}, "structure": {"cell": {"a": 6.573, "b": 6.572, "c": 15.153}, "sites": [["Ti", "2a", 0, 0, 0], ["Ti", "4k", 0, 0, 0.4005], ["Ti", "4l", 0, 0.5, 0.0971], ["Ti", "4l", 0, 0.5, 0.2982], ["Sn", "2c", 0.5, 0, 0.5], ["Sn", "4k", 0, 0, 0.2], ["O", "4g", 0.3055, 0, 0], ["O", "4j", 0, 0.1879, 0.5], ["O", "8n", 0, 0.1994, 0.0951], ["O", "8n", 0, 0.2005, 0.3036], ["O", "8o", 0.2998, 0, 0.3956], ["O", "8o", 0.312, 0, 0.1984]], "relaxed_in": "r²SCAN", "starting_structure": "a calculated one from the Materials Project"}, "ground_state": {"method": "r²SCAN", "program": "our DFT code", "energy_above_hull_meV_per_atom": 37, "magnetic_order": "none"}, "run_times": {"this_property": ["Our DFT code, r²SCAN single point with Bader charges (30 atoms, 120 k-points): 14 s on 16 vCPUs (AMD EPYC)."]}}